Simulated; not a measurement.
{"material": "amorphous SiO₂/largely crystalline HfO₂ with an oxide layer of 50% C and 50% Y", "family": "dipole layers between amorphous silica and largely crystalline hafnia", "design": {"dopant": "Y", "codopant": "C", "share": 50}, "added_cations_1e14_per_cm2": {"C": 3.63, "Y": 3.63}, "method": "Learned potentials made this structure. NEP89 quenched the two films, and PET-MAD relaxed them, and then, with every mass set to 25 u, melted the middle of the stack at 5000 K, held it at 3200 K for 4.5 ps, cooled it to 1400 K in 9 ps and then to 100 K, and relaxed it. r²SCAN at 500 eV (PAW, Γ point, dipole correction) then relaxed it for up to 12 steps, towards 0.12 eV/Å. Atoms tagged 0 stayed where the potentials put them, and those tagged 2 moved as one body. The undoped stacks' and crystalline oxides' values were calculated beforehand in the DFT code, with the same PAW files. A threshold shift is the vacuum step of a blank, which is the same stack with a layer of HfO₂, less this stack's. In trials with C alone, no chain of bonds joined the silica to the hafnia in 12 of 16 cells. The shift of such a cell is that of two separate faces with the oxide between them, and not of a bonded gate stack. About half of the carbon was free CO₂.", "check_against_measurements": "This method missed its check: for six elements, differences between mean shifts were 0.32 V off, where 0.25 was allowed and predicting no change gives 0.44. That supports a large change's direction, and not its size. The other quantities are unchecked. No measured shift was compared for C. Measured with Y alone, in other stacks: −0.14 V for 0.1 nm of its oxide, and −0.22 V for 0.7 nm (Zheng et al., IEEE Transactions on Electron Devices, 2022).", "limits": "There is no silicon channel, gate metal or fixed charge, and the layer was put at the interface by hand. The potentials have no explicit long-range electrostatics. PET-MAD's energies favour large dipoles more than r²SCAN's do, so it probably exaggerates differences between layers. The slab's free faces can set its gap. The melt's height is fixed by an assumed volume for each oxide, which the added thickness mostly repeats.", "note": "This is one small glass. Its step scatters from glass to glass by 0.6 to 1.2 V, depending on the layer, so only the mean of many is a prediction. A state's shares are as the DFT code divides it among the atoms, and another division would give other shares.", "zero_of_the_shifts": "The blank only adds HfO₂ to HfO₂, which should shift nothing, yet its vacuum step lies 0.26 ± 0.05 V from that of the stack with no layer, for an unknown cause. So the zero of these shifts is unsure by about that much, and those from the blank were mostly more negative than the measured ones.", "threshold_shift_of_all_cells_V": {"mean": -0.481, "standard_error": 0.088, "cells": 124, "mean_from_the_stack_with_no_layer": -0.215}, "r2SCAN": {"vacuum_step_hafnia_less_silica_eV": -2.258, "slab_gap_eV": 4.185, "highest_filled_state_shares": {"O": 0.95, "Si": 0.03, "Hf": 0.0, "C": 0.0, "Y": 0.01}, "lowest_empty_state_shares": {"O": 0.41, "Si": 0.0, "Hf": 0.59, "C": 0.0, "Y": 0.0}, "threshold_shift_V": 0.578, "largest_force_left_eV_per_angstrom": 1.016, "dopants": {"C": {"effective_coordination_number": 2.47, "oxygen_bond_angstrom": 1.223, "share_of_its_oxygens_on_Si": 0.0, "share_of_its_oxygens_on_Hf": 0.6}, "Y": {"effective_coordination_number": 4.89, "oxygen_bond_angstrom": 2.233, "share_of_its_oxygens_on_Si": 0.53, "share_of_its_oxygens_on_Hf": 0.53}}, "Si_O_Si_bridges": 41, "oxygens_on_one_Si": 14, "O_O_bonds": 0}, "structure_from_the_learned_potentials": {"cell_angstrom": [10.5, 10.5, 30.0], "elements": "O O Si O O Si O Si Si O O O Si O O O O O O O O O O Si O O O O O Si Si O Si Si O O O O Si O O O O Si Si O Si Si Si O O Si Si O Si O O O Si O O O Si O Si O O Si O O O Si O O Hf O O O Hf O Hf O O O O O O Hf O O Hf O O O O O Hf O Hf O Hf O Hf O Hf Hf O Hf Hf Hf O Hf O O Hf O O Hf O Hf O Hf O O O O O O O O Hf Hf O Hf O O O O Hf O Hf O O O O C O Y O Y O O O O O O O Y C C Y O O O O C", "tags": "1011100100000111101111000110011001011110001000101000001011010010000110101212212112111221121111211222112222122221212121221122122111121112222112121111111111111111111111", "positions_angstrom": [[6.534, 7.146, 11.208], [4.267, 9.809, 8.906], [1.919, 2.62, 10.642], [10.433, 2.865, 13.604], [0.38, 2.138, 11.023], [1.011, 0.326, 6.859], [6.202, 9.382, 6.986], [7.705, 0.179, 12.105], [4.406, 6.244, 7.328], [1.91, 1.123, 5.758], [3.037, 5.492, 7.719], [6.726, 3.792, 5.298], [10.164, 8.204, 6.746], [1.192, 6.772, 10.155], [9.016, 0.93, 12.687], [4.411, 0.033, 14.46], [8.218, 3.415, 11.855], [7.624, 4.59, 7.716], [2.295, 9.138, 10.498], [6.858, 10.333, 13.443], [2.51, 3.285, 11.988], [2.722, 1.25, 10.156], [8.337, 10.475, 7.977], [10.288, 6.881, 9.288], [7.386, 8.302, 9.025], [1.874, 3.759, 9.453], [8.09, 9.296, 11.358], [5.408, 3.419, 7.58], [9.9, 5.67, 8.282], [5.51, 9.54, 13.897], [4.362, 1.007, 19.906], [10.489, 1.35, 7.565], [3.357, 1.663, 6.284], [2.286, 7.609, 11.051], [8.288, 2.269, 6.645], [1.89, 7.632, 12.643], [3.808, 6.984, 11.04], [1.668, 8.232, 15.144], [7.766, 7.943, 10.53], [9.252, 4.658, 5.794], [2.946, 2.609, 7.565], [0.332, 9.541, 6.133], [5.684, 5.046, 16.135], [2.288, 4.052, 7.894], [7.985, 3.82, 6.326], [8.599, 2.178, 9.28], [7.648, 2.652, 10.564], [4.647, 9.438, 7.365], [2.785, 10.288, 9.457], [0.233, 6.815, 6.111], [1.908, 10.267, 8.083], [6.268, 4.406, 8.569], [8.918, 1.454, 7.883], [4.84, 5.424, 5.962], [1.685, 6.939, 14.119], [10.433, 8.205, 8.361], [4.934, 8.791, 12.548], [6.499, 3.672, 9.965], [7.622, 9.087, 7.64], [9.115, 7.035, 10.424], [4.16, 0.255, 6.512], [5.475, 5.844, 8.536], [10.494, 1.611, 12.516], [4.175, 7.852, 7.118], [10.364, 5.351, 6.75], [8.543, 8.26, 6.587], [1.026, 4.237, 6.893], [5.112, 7.255, 12.004], [5.209, 6.298, 13.307], [4.233, 2.712, 5.368], [6.986, 1.228, 11.096], [5.255, 3.833, 5.983], [0.938, 6.801, 18.576], [6.748, 0.728, 24.641], [7.304, 2.791, 20.642], [6.751, 4.227, 24.651], [1.497, 0.726, 24.642], [8.116, 0.899, 20.616], [2.793, 9.468, 24.273], [8.753, 4.089, 16.178], [7.255, 6.007, 20.629], [9.518, 2.476, 22.882], [1.433, 2.178, 18.664], [5.598, 0.538, 20.894], [6.828, 3.472, 18.714], [9.19, 7.728, 24.694], [6.796, 5.974, 22.69], [4.896, 4.266, 18.987], [5.835, 4.367, 20.981], [6.793, 9.477, 22.684], [1.871, 6.268, 20.23], [1.06, 0.54, 12.986], [5.701, 7.666, 21.036], [0.489, 7.731, 20.983], [6.797, 2.484, 22.688], [2.916, 8.145, 19.833], [8.575, 4.212, 18.043], [1.545, 5.972, 22.69], [2.795, 2.471, 24.275], [6.749, 7.729, 24.643], [7.067, 9.487, 20.499], [9.288, 2.567, 18.846], [8.044, 9.474, 24.268], [4.265, 9.47, 22.882], [0.131, 0.725, 23.168], [8.046, 2.474, 24.272], [9.609, 8.362, 16.755], [8.045, 5.974, 24.275], [2.794, 5.969, 24.277], [0.13, 7.724, 23.169], [3.938, 7.722, 24.7], [1.746, 9.633, 20.667], [3.943, 4.22, 24.702], [4.017, 7.437, 17.164], [5.379, 7.722, 23.172], [8.787, 6.08, 18.881], [4.268, 5.972, 22.889], [9.762, 0.742, 19.419], [1.497, 7.721, 24.645], [0.134, 4.225, 23.172], [2.803, 3.758, 18.152], [9.707, 7.832, 19.323], [9.19, 0.722, 24.693], [9.516, 9.476, 22.876], [8.296, 7.776, 20.807], [3.938, 0.716, 24.695], [1.548, 2.481, 22.688], [2.112, 0.034, 16.696], [4.881, 3.149, 16.905], [4.475, 2.607, 19.908], [4.812, 7.584, 19.09], [5.384, 4.224, 23.176], [2.577, 2.287, 15.292], [3.026, 1.749, 17.13], [3.049, 0.526, 20.688], [4.27, 2.474, 22.888], [1.543, 9.472, 22.686], [9.193, 4.223, 24.696], [5.379, 0.722, 23.17], [6.104, 6.025, 18.908], [4.817, 6.669, 15.245], [1.5, 4.224, 24.65], [0.65, 9.569, 18.921], [9.518, 5.974, 22.886], [0.288, 0.57, 21.057], [1.809, 3.386, 18.925], [4.212, 0.614, 18.349], [2.328, 10.467, 14.48], [0.588, 5.772, 14.07], [1.888, 3.895, 13.895], [9.049, 0.048, 16.231], [6.226, 3.148, 15.081], [5.81, 8.36, 15.0], [8.443, 4.326, 20.883], [8.27, 5.978, 13.797], [3.681, 5.724, 19.745], [1.3, 4.166, 19.787], [8.4, 3.593, 13.996], [8.866, 6.979, 13.82], [5.615, 3.725, 15.988], [2.033, 8.431, 17.317], [2.985, 6.04, 14.67], [5.999, 9.103, 18.91], [9.32, 8.036, 13.849], [8.648, 9.562, 19.031], [9.301, 9.455, 16.483]]}, "structure_after_r2SCAN": {"cell_angstrom": [10.5, 10.5, 30.0], "elements": "O O Si O O Si O Si Si O O O Si O O O O O O O O O O Si O O O O O Si Si O Si Si O O O O Si O O O O Si Si O Si Si Si O O Si Si O Si O O O Si O O O Si O Si O O Si O O O Si O O Hf O O O Hf O Hf O O O O O O Hf O O Hf O O O O O Hf O Hf O Hf O Hf O Hf Hf O Hf Hf Hf O Hf O O Hf O O Hf O Hf O Hf O O O O O O O O Hf Hf O Hf O O O O Hf O Hf O O O O C O Y O Y O O O O O O O Y C C Y O O O O C", "tags": "1011100100000111101111000110011001011110001000101000001011010010000110101212212112111221121111211222112222122221212121221122122111121112222112121111111111111111111111", "positions_angstrom": [[6.618, 7.381, 11.272], [4.267, 9.809, 8.906], [1.966, 2.563, 10.563], [10.791, 2.542, 13.54], [0.482, 1.943, 10.958], [1.011, 0.326, 6.859], [6.202, 9.382, 6.986], [7.725, 0.231, 12.097], [4.406, 6.244, 7.328], [1.91, 1.123, 5.758], [3.037, 5.492, 7.719], [6.726, 3.792, 5.298], [10.164, 8.204, 6.746], [1.226, 6.741, 10.082], [9.026, 1.008, 12.728], [4.688, -0.501, 14.983], [8.486, 3.57, 11.623], [7.624, 4.59, 7.716], [2.29, 9.14, 10.482], [6.829, 10.186, 13.34], [2.631, 3.196, 11.873], [2.822, 1.233, 10.104], [8.337, 10.475, 7.977], [10.288, 6.881, 9.288], [7.386, 8.302, 9.025], [1.839, 3.736, 9.432], [8.246, 9.473, 11.223], [5.408, 3.419, 7.58], [9.9, 5.67, 8.282], [5.705, 9.217, 13.988], [4.86, 0.337, 19.289], [10.489, 1.35, 7.565], [3.357, 1.663, 6.284], [2.345, 7.574, 10.918], [8.288, 2.269, 6.645], [2.071, 7.492, 12.528], [3.902, 7.065, 10.774], [1.874, 7.984, 14.952], [7.859, 8.067, 10.52], [9.252, 4.658, 5.794], [2.946, 2.609, 7.565], [0.332, 9.541, 6.133], [5.798, 4.419, 15.852], [2.288, 4.052, 7.894], [7.985, 3.82, 6.326], [8.599, 2.178, 9.28], [7.699, 2.733, 10.531], [4.647, 9.438, 7.365], [2.796, 10.274, 9.429], [0.233, 6.815, 6.111], [1.908, 10.267, 8.083], [6.268, 4.406, 8.569], [8.918, 1.454, 7.883], [4.84, 5.424, 5.962], [1.911, 6.682, 13.966], [10.433, 8.205, 8.361], [4.741, 8.634, 12.724], [6.497, 3.697, 9.973], [7.622, 9.087, 7.64], [9.153, 7.088, 10.44], [4.16, 0.255, 6.512], [5.475, 5.844, 8.536], [10.644, 1.344, 12.43], [4.175, 7.852, 7.118], [10.364, 5.351, 6.75], [8.543, 8.26, 6.587], [1.026, 4.237, 6.893], [5.115, 7.232, 11.858], [5.245, 6.016, 12.899], [4.233, 2.712, 5.368], [6.997, 1.38, 11.211], [5.255, 3.833, 5.983], [1.702, 6.374, 17.902], [7.428, 0.126, 23.974], [7.819, 2.091, 19.981], [7.431, 3.626, 23.984], [2.177, 0.124, 23.974], [8.868, 0.352, 19.931], [3.472, 8.866, 23.605], [9.108, 3.884, 15.729], [7.99, 5.452, 19.995], [10.198, 1.874, 22.214], [2.094, 1.634, 18.175], [6.312, 0.122, 20.096], [7.41, 2.748, 18.062], [9.87, 7.126, 24.026], [7.476, 5.372, 22.022], [5.543, 3.649, 18.274], [6.356, 3.64, 20.295], [7.473, 8.876, 22.016], [2.56, 5.741, 19.523], [1.005, 0.066, 12.767], [6.415, 7.038, 20.411], [1.173, 7.166, 20.331], [7.477, 1.882, 22.02], [3.672, 7.582, 19.333], [9.162, 3.657, 17.575], [2.225, 5.37, 22.022], [3.475, 1.87, 23.608], [7.429, 7.127, 23.975], [7.832, 8.965, 19.808], [10.03, 1.934, 17.914], [8.724, 8.872, 23.6], [4.945, 8.868, 22.214], [0.811, 0.124, 22.5], [8.725, 1.872, 23.604], [9.769, 7.513, 16.268], [8.725, 5.373, 23.607], [3.474, 5.368, 23.609], [0.81, 7.123, 22.501], [4.618, 7.12, 24.032], [2.469, 9.104, 20.054], [4.623, 3.618, 24.034], [4.701, 6.987, 16.676], [6.059, 7.12, 22.504], [9.564, 5.49, 18.414], [4.947, 5.37, 22.221], [10.533, 0.208, 18.7], [2.176, 7.12, 23.977], [0.814, 3.623, 22.504], [3.204, 3.271, 17.355], [10.433, 7.279, 18.634], [9.869, 0.12, 24.025], [10.196, 8.874, 22.209], [8.978, 7.244, 20.136], [4.617, 0.115, 24.027], [2.227, 1.88, 22.021], [2.266, -0.222, 16.128], [5.485, 2.322, 16.31], [4.841, 1.887, 18.848], [5.531, 6.981, 18.537], [6.064, 3.622, 22.508], [3.066, 1.846, 14.768], [3.599, 1.166, 16.519], [3.822, -0.049, 20.447], [4.95, 1.872, 22.221], [2.223, 8.871, 22.018], [9.873, 3.621, 24.028], [6.059, 0.12, 22.502], [6.852, 5.397, 18.297], [5.233, 6.174, 14.856], [2.18, 3.623, 23.982], [1.374, 9.037, 18.336], [10.197, 5.373, 22.218], [0.991, 0.005, 20.403], [2.382, 2.872, 18.278], [4.318, -0.436, 17.935], [2.6, 9.994, 13.972], [0.855, 5.496, 13.893], [2.17, 3.639, 13.829], [9.552, -0.836, 15.404], [6.532, 2.87, 14.385], [6.302, 7.879, 14.663], [9.01, 3.628, 20.107], [8.176, 5.701, 13.737], [4.36, 5.137, 18.997], [1.945, 3.66, 19.19], [8.748, 3.322, 13.699], [8.764, 6.686, 13.525], [5.952, 3.154, 15.445], [2.909, 8.314, 16.858], [3.262, 5.851, 14.496], [6.72, 8.528, 18.29], [9.313, 7.682, 13.302], [9.383, 9.039, 18.373], [9.654, 8.601, 15.842]]}, "run_times": ["melt and quench of 2 cells with the learned potential PET-MAD, 64 runs (166 atoms): 2,106 to 6,745 s each on 4 vCPUs (AMD EPYC, Intel Xeon).", "r²SCAN relaxation, 125 runs (166 atoms): 161 to 999 s each on 16 vCPUs (AMD EPYC, Intel Xeon).", "HSE06 single point, 4 runs (166 atoms): 435 to 1,223 s each on 16 vCPUs (AMD EPYC, Intel Xeon)."]}